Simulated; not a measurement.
{"formula": "Ti5Sn3", "space_group": "P6_3/mcm", "property": "Mössbauer parameters", "of": {"nucleus": "119Sn"}, "method": {"name": "r²SCAN", "program": "dft", "known_error": "In our tests its isomer shifts missed 27 measured ones by 0.12 mm/s on average, and its splittings were typically a quarter off, and too large for tin(II)."}, "notes": ["The parameters are for atoms at rest. The splitting has the sign of eQVzz, for the excited nucleus's tabulated quadrupole moment Q of −132 mb (Stone, IAEA, INDC(NDS)-0833, 2021).", "The isomer shift is against CaSnO₃ or SnO₂, from the density at the nucleus by a straight line that is fitted to measured shifts. How well it ranks similar crystals hasn't been tested.", "Spin–orbit coupling is left out, which can move the gradients at and beside Sn. In our tests it moved some heavy elements' by next to nothing, and Bi's in Bi₂Se₃ by over half.", "Where the asymmetry is near 1, the signs and Vzz's axis say little."], "structure": {"cell": {"a": 8.04, "c": 5.426}, "sites": [["Ti", "4d", "1/3", "2/3", 0], ["Ti", "6g", 0.2441, 0, 0.25], ["Sn", "6g", 0.6088, 0, 0.25]], "relaxed_in": "r²SCAN", "starting_structure": "a measured one from the Crystallography Open Database"}, "values": {"sites": {"Sn": {"isomer_shift_mm_per_s": 1.68, "quadrupole_splitting_mm_per_s": -1.05, "Vzz_1e21_V_per_m2": 11.3, "asymmetry": 0.88, "Vzz_axis": "along c"}}}, "ground_state": {"method": "r²SCAN", "program": "dft", "energy_above_hull_meV_per_atom": 0, "magnetic_order": "none"}, "notes_on_the_results": {"notes": ["By Löwdin's projections, Sn's valence shell holds 1.37 s and 3.32 p electrons, of which the p orbital along the axis of Vzz holds 1.03 electrons, and the two across it 1.15 each on average. These counts move charge from anions to cations, so they compare only between sites with like neighbours, and to about 0.03 electron. So small an imbalance says little about the gradient. In a few test crystals an s electron was worth about +3.6 mm/s of shift, and a p electron −0.4."]}, "run_times": {"this_property": ["r²SCAN single point with electric field gradients (16 atoms, 768 k-points): 16 s on 16 vCPUs (Intel Xeon).", "r²SCAN single point with electric field gradients (16 atoms, 324 k-points): 23 s on 4 vCPUs (AMD EPYC).", "r²SCAN single point (16 atoms, 324 k-points): 37 s on 4 vCPUs (Intel Xeon).", "Together these used 8.3 vCPU-minutes."]}}